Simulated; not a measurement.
{"formula": "NaHf2VF11", "space_group": "C2/m", "property": "magnetic ground state among collinear orders", "method": {"name": "r²SCAN+U (U = 1 eV on V)", "program": "dft", "known_error": "On oxides and halides with a U in our tests, it told rightly whether a magnet has a net moment or is an antiferromagnet in 158 of 184, missed measured ordered moments by 0.3 μB on average, and gave an order to 10 of 11 that really have none. Its competing phases and elements may have used one too. Put on one zero, their energies agreed within 0.13 meV per atom in nine of ten, but about one magnetic run in fifty ended in another state."}, "notes": ["The moments are spins alone, and a site's is that within a sphere whose radius is about 0.4 of its atom's shortest bond.", "The values with spin–orbit coupling rest on a further run, with no atom moved and the spins started along c. All the others leave it out.", "In our tests on five chlorides and bromides, the gap in r²SCAN with a U was up to 1.5 eV too narrow. We have tested no fluoride, whose gap may be several eV too narrow."], "caution": "Some of these results are doubtful; see the notes after them.", "values": {"magnetic_order": "antiferromagnetic", "kind_of_order_is_decided_in_this_method": true, "net_moment_μB_per_formula_unit": 0.0, "site_moments_μB": {"V": [2.28, -2.28]}, "with_spin_orbit": {"sizes_of_spin_moments_μB": {"V": 2.28}}, "without_it_on_the_same_k_points": {"sizes_of_spin_moments_μB": {"V": 2.28}}, "list_of_orders": [{"order": "the ground state's order (spins opposed in all of the V–V pairs at 5.69 Å and all at 7.75 Å)", "energy_meV_per_magnetic_atom": -0.6}, {"order": "spins opposed in all of the V–V pairs at 5.69 Å and none at 7.75 Å", "energy_meV_per_magnetic_atom": -0.5}, {"order": "spins opposed in half of the V–V pairs at 5.69 Å and all at 7.75 Å", "energy_meV_per_magnetic_atom": -0.3}, {"order": "spins opposed in half of the V–V pairs at 5.69 Å and none at 7.75 Å", "energy_meV_per_magnetic_atom": -0.3}, {"order": "parallel spins", "energy_meV_per_magnetic_atom": 0}]}, "structure": {"cell": {"a": 9.158, "b": 6.755, "c": 7.754, "beta": 116.2}, "sites": [["Na", "2a", 0, 0, 0], ["Hf", "4i", 0.4967, 0, 0.7664], ["V", "2c", 0, 0, 0.5], ["F", "2d", 0, 0.5, 0.5], ["F", "4g", 0, 0.3303, 0], ["F", "4i", 0.2523, 0, 0.649], ["F", "4i", 0.2661, 0, 0.1072], ["F", "8j", 0.0127, 0.2078, 0.3072]], "relaxed_in": "r²SCAN+U (U = 1 eV on V)", "starting_structure": "a measured one from the Crystallography Open Database"}, "ground_state": {"method": "r²SCAN+U", "program": "dft", "energy_above_hull_meV_per_atom": 0}, "notes_on_the_results": {"notes": ["By their coarse meshes of k-points, the list's energies can be several meV off.", "The lowest orders that were compared lie within 1 meV per magnetic atom of each other, so in this method the crystal would order only below about 10 K, if at all, unless other pairs of spins couple more strongly.", "Spins are opposed in all of the V–V pairs at 5.69 Å and in none at 6.75 Å.", "This is the lowest state found from seven collinear starts. The list's distances and energies, per V, are from rougher runs with fewer k-points, on the structure relaxed from parallel spins. With the full k-points, and relaxed only where that promised a gain, this state lies 0.6 meV per V below parallel spins. Relaxing this order promised next to no gain, so its structure is the one to which the parallel start relaxed. The list leaves out further states, from 0.0 up."]}}